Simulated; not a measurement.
{"formula": "ZrZnSi", "space_group": "Pnma", "property": "optical response and colour of a metal", "method": {"name": "r²SCAN", "program": "dft", "known_error": "In our tests on 21 metals, its reflectance near 633 nm missed the measured one by 4 percentage points in the median, but by 19 to 28 in copper, TiN and AuAl₂, and in an earlier test by 38 in VN."}, "notes": ["The spectrum is that of independent particles, without local fields or spin–orbit coupling. The free electrons' damping isn't calculated, but taken as 0.1 eV. The transitions between bands are smeared by 0.1 eV, and their lifetimes, which would smooth peaks and dips, are left out.", "A reflectance is a flat surface's at normal incidence, and the colour is that of its mirror reflection in daylight. They and ε are means over polarisations. The film is free-standing and has that mean ε, and the sunlight is AM1.5G. The sphere is far smaller than the wavelength, and a value for a range is a mean over photon energy.", "The lowest plasmon is taken as the first energy at which ε₁ rises through zero with an ε₂ under 2, or under 5 if that zero is sharp. The strongest peak of energy loss can lie far higher. Over 8 eV ε₁ often grazes zero, so the plasmon can be many eV wide, and another zero could have counted. Its energy hasn't been tested against measurement."], "values": {"unscreened_plasma_energy_of_free_electrons_eV": 2.56, "least_unscreened_plasma_energy_over_polarisations_eV": 2.4, "polarisation_of_plasmon_and_onset": "none, as they are those of the mean ε", "lowest_plasmon_eV": 17.16, "interband_onset_eV": null, "reflectance_percent": {"450 nm": 47, "550 nm": 51, "633 nm": 53, "650 nm": 53}, "permittivity_at_633_nm": {"ε1": 3.5, "ε2": 22}, "interband_ε2": {"0.5 eV": 66, "0.75 eV": 43, "1 eV": 40, "1.25 eV": 30, "1.5 eV": 25, "2 eV": 22, "3 eV": 17, "5 eV": 13}, "colour_CIELAB": {"L*": 77, "a*": 1, "b*": 4, "C*": 4}, "sunlight_absorbed_by_an_opaque_piece_percent": 45, "daylight_through_a_10_nm_film_percent": 23, "width_of_hyperbolic_range_eV": 0.0, "absorption_of_a_small_sphere_in_water_um2_per_um3": {"400 to 700 nm": 12, "700 to 1350 nm": 4.7}, "mean_interband_ε2_from_800_to_2500_nm": 38}, "structure": {"cell": {"a": 6.531, "b": 3.894, "c": 7.687}, "sites": [["Zr", "4c", 0.0108, 0.25, 0.1769], ["Zn", "4c", 0.1726, 0.25, 0.5803], ["Si", "4c", 0.2824, 0.25, 0.8909]], "relaxed_in": "r²SCAN", "starting_structure": "a calculated one from the Open Quantum Materials Database"}, "ground_state": {"method": "r²SCAN", "program": "dft", "energy_above_hull_meV_per_atom": 32, "magnetic_order": "none"}, "notes_on_the_results": {"notes": ["The free electrons' plasma energy is 2.56 eV (2.7 along a, 2.4 along b and 2.6 along c). The mean ε₁ first rises through zero at 0.30 eV, but with an ε₂ of 99 that is too damped to count as a plasmon. The lowest zero that is sharp, or has little loss, is the plasmon at 17.16 eV.", "The mean ε₂ of the transitions between bands is already over 1 at 0.3 eV, the lowest energy that is looked at, so no onset is given. A clear window, in which it stays under 1 just above the plasmon, is looked for only where the plasmon lies under 5 eV.", "At 633 nm, by axis, ε is −0.01 + 21i along a, 9.7 + 18i along b and 0.78 + 28i along c. Depending on the polarisation, it reflects 54% along a, 47% along b and 59% along c, a contrast of 12 points.", "The absorption of a small sphere of it in water has no strong, clear peak between 0.5 and 5 eV, but rises to 40 μm² per μm³ by 5 eV. The sphere's plasmon needs ε₁ near −3.5 and a small ε₂.", "From 1.99 eV to 2.74 eV, ε₁ is negative for one polarisation and positive for another, and that is the widest of several such stretches. But to count as hyperbolic it has to be larger in size than ε₂ in both, and no such range is 0.05 eV wide. Within that stretch it comes nearest at 2.44 eV, where ε is 3.2 + 16i along a, 8.3 + 17i along b and −1.7 + 20i along c."]}, "run_times": {"this_property": ["r²SCAN single point with independent-particle optics (12 atoms, 320 k-points, 160-point k-mesh for the optics, 136 bands, k·p interpolation between the k-points): 2.5 min on 4 vCPUs (Intel Xeon)."]}}